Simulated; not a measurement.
{"formula": "PrFe4P12", "space_group": "Im-3", "property": "relaxed structure and ground state", "method": {"name": "revPBE", "program": "our DFT code", "in_general": "The crystal is relaxed with density functional theory in our DFT code, a plane-wave PAW code, using revPBE, a GGA functional, with spin. DFT starts from a learned potential's guess (PET-MAD or PET-OMat) where that lies near the starting structure, and from the starting structure too where the guess goes far. A few collinear magnetic orders are tried wherever a moment survives, and the relaxation keeps the starting symmetry unless such an order lowers it. All this is at 0 K, for perfectly ordered crystals, without zero-point energy, spin–orbit coupling, a Hubbard U or long-range dispersion forces.", "caveats": ["Holding 4f in the core can leave false steps in formation energy against La and Lu, which keep it in the valence. We haven't measured them in revPBE. A frozen 4f shell overstates the lanthanides' contraction. In our r²SCAN tests against measured cells, insulators' volumes were typically 2% too large with Pr or Nd and 1 to 2% too small with Dy to Tm, against 0.5% too large with Y, La or Lu.", "Our PAW files hold the 4f electrons of Pr in the core, as those of a trivalent ion, so its 4f moments and levels are left out unless a method treats that shell by name."]}, "notes": ["Pr is calculated as trivalent, with its 4f electrons held in the core, so their moment and levels are left out. Its PAW file is pslibrary's, regenerated by Quantum ESPRESSO 7.5's atomic code with an added f projector that was set by agreement with VASP.", "Holding 4f in the core can leave false steps in formation energy against La and Lu, which keep it in the valence. We haven't measured them in revPBE. A frozen 4f shell overstates the lanthanides' contraction. In our r²SCAN tests against measured cells, insulators' volumes were typically 2% too large with Pr or Nd and 1 to 2% too small with Dy to Tm, against 0.5% too large with Y, La or Lu."], "values": {"volume_Å3_per_atom": 14.26, "density_g_per_cm3": 5.04, "formation_energy_eV_per_atom": -0.555, "band_gap_eV": 0.0, "magnetic_order_without_4f_moments": "none"}, "structure": {"cell": {"a": 7.856}, "sites": [["Pr", "2a", 0, 0, 0], ["Fe", "8c", 0.25, 0.25, 0.25], ["P", "24g", 0, 0.1516, 0.3534]], "relaxed_in": "revPBE", "starting_structure": "a measured one from the Crystallography Open Database", "before_relaxation": {"space_group": "Im-3", "cell": {"a": 7.813}, "sites": [["Pr", "2a", 0, 0, 0], ["Fe", "8c", 0.25, 0.25, 0.25], ["P", "24g", 0, 0.1508, 0.3521]]}}, "measured": ["Measured at an unlisted temperature: a = 7.813 Å (Journal of Alloys and Compounds 323, 516, 2001; COD 1526596). The relaxed volume is 1.7% larger. In the measured cell, the relaxed fractional coordinates put every atom within 0.02 Å of its measured place."], "notes_on_the_results": {"notes": ["Relaxed PrFe₄P₁₂: space group Im-3, 17 atoms in the primitive cell, 14.26 Å³ per atom, 5.04 g/cm³", "Neighbours: Pr has 12 P at 3.02 Å and 8 Fe at 3.40 Å [distorted PrP₁₂ icosahedron]. Fe has 6 P at 2.26 Å and 2 Pr at 3.40 Å [FeP₆ octahedron, angles 82 to 98°]. P has 2 Fe at 2.26 Å, 2 P at 2.30 and 2.38 Å and 1 Pr at 3.02 Å. The shortest Fe–Fe distance is 3.93 Å.", "Formation energy: −0.555 eV per atom, from double hcp Pr (space group P6_3/mmc), ferromagnetic bcc Fe (space group Im-3m) and black P (space group Cmce; measured enthalpies start from red P or else from white P, which lies higher).", "Magnetism: no moments. No lower state came from starting with parallel or opposed spins. Pr's 4f moment is left out, since its 4f electrons are held in the core.", "Band gap (revPBE): none, so it is a metal. The density of states at the Fermi level, averaged over about 0.1 eV, is 0.40 per eV per atom."]}, "run_times": {"this_calculation": ["Our DFT code, revPBE single point, 8 runs: from 5 s (17 atoms, 5×5×5 k-mesh, light settings) to 80 s (17 atoms, 108 k-points, spin-polarised, light settings) on 4 vCPUs (Intel Xeon), summing to 4.4 min.", "Our DFT code, revPBE single point, 2 runs (spin-polarised, light settings): 11 s (34 atoms, 54 k-points) and 12 s (17 atoms, 5×5×5 k-mesh) on 16 vCPUs (AMD EPYC).", "Our DFT code, revPBE relaxation (17 atoms, 6×6×6 k-mesh, 5 steps): 25 s on 16 vCPUs (Intel Xeon).", "Our DFT code, revPBE single point with band energies (17 atoms, 6×6×6 k-mesh, bands at 57 k-points): 39 s on 4 vCPUs (Intel Xeon).", "Together these used 33 vCPU-minutes."]}}